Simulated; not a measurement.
{"formula": "Sr3AgF7", "space_group": "Cmcm", "property": "electric field gradients and quadrupole couplings", "method": {"name": "r²SCAN", "program": "dft", "known_error": "In our tests on 74 crystals, 83 quadrupole couplings of various elements lay typically 10% from the measured ones, and within 25% four times in five, though small ones can be far off."}, "notes": ["The gradients are for atoms at rest. Vzz is the tensor's principal value of largest size. A coupling is the size of eQVzz/h, for the isotope's tabulated quadrupole moment Q (Stone, IAEA, INDC(NDS)-0833, 2021). A site's number counts its element's sites in the structure's order.", "The remaining notes are on the crystal's structure and ground state.", "r²SCAN puts Cu's and Ag's filled d levels too high, so such a compound's gap is typically 1 to 2 eV too narrow, and can close."], "caution": "Some of these results are doubtful; see the notes after them.", "values": {"sites": {"Ag": {"Vzz_1e21_V_per_m2": 10.5, "asymmetry": 0.85}, "Sr1": {"Vzz_1e21_V_per_m2": 2.24, "asymmetry": 0.84, "Vzz_axis": "at 39° to its shortest bond (to F)", "isotope": "87Sr", "quadrupole_coupling_size_MHz": 16.5, "highest_NQR_line_MHz": 2.59}, "Sr2": {"Vzz_1e21_V_per_m2": 10.3, "asymmetry": 0.4, "Vzz_axis": "at 43° to its shortest bond (to F)", "isotope": "87Sr", "quadrupole_coupling_size_MHz": 76.3, "highest_NQR_line_MHz": 12.5}, "F1": {"Vzz_1e21_V_per_m2": 1.6, "asymmetry": 0.77}, "F2": {"Vzz_1e21_V_per_m2": 1.45, "asymmetry": 0.88}, "F3": {"Vzz_1e21_V_per_m2": 2.54, "asymmetry": 0.6}}}, "structure": {"cell": {"a": 11.116, "b": 8.228, "c": 8.042}, "sites": [["Ag", "4a", 0, 0, 0], ["Sr", "4b", 0, 0.5, 0], ["Sr", "8g", 0.2187, 0.2055, 0.25], ["F", "4c", 0, 0.1352, 0.25], ["F", "8g", 0.1384, 0.4767, 0.25], ["F", "16h", 0.1303, 0.2472, 0.5336]], "relaxed_in": "r²SCAN", "starting_structure": "a calculated one from the Alexandria database"}, "ground_state": {"method": "r²SCAN", "program": "dft", "energy_above_hull_meV_per_atom": 108, "magnetic_order": "none"}, "notes_on_the_results": {"notes": ["Where the asymmetry is near 1, Vzz's sign and axis say little."]}, "run_times": {"this_property": ["r²SCAN single point with electric field gradients (22 atoms, 128 k-points): 11 s on 16 vCPUs (Intel Xeon)."]}}